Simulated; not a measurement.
{"formula": "PbFe3(P2O7)2", "space_group": "P2_1/c", "property": "infrared spectrum", "method": {"name": "r²SCAN+U (U = 2.5 eV on Fe), from the harmonic vibrations at Γ and the Born charges, with those charges from Berry phases, and with the electronic permittivity in HSE06", "program": "dft", "known_error": "In our tests of r²SCAN on 200 measured infrared and Raman lines of 41 crystals, half of the frequencies were within 1.6% and nine in ten within 7%, soft ones worst, but no intensity was compared with a measurement; none of those tests was on a magnet."}, "notes": ["In our tests HSE06's electronic permittivity was 5% below the measured one in MnO, and 7 to 25% below PBEsol+U's in four oxides.", "By symmetry, the optical modes are 30Ag + 30Bg, seen in Raman spectra alone; and 35Au + 34Bu, seen in infrared spectra alone.", "Only a few kinds of bond are examined in naming a mode's motion, so it may also stretch others.", "The lines are at their harmonic, transverse frequencies. Stability away from Γ wasn't calculated. Intensities are areas, averaged over directions and for a mole of the formula as it's written. A relative one has the largest as 100, and is null where symmetry forbids the line. Brackets give the direction of the field that is absorbed. Only the main shares of the kinetic energy are given.", "The values leave out spin–orbit coupling.", "The remaining notes are on the crystal's structure and ground state.", "In our tests on oxides, the gap in r²SCAN with a U missed measured ones by 0.5 eV on average, and was about as often too wide as too narrow.", "With spin–orbit coupling a gap in r²SCAN+U is usually too narrow, so it needn't be nearer the real one than the gap without.", "r²SCAN+U can choose the wrong magnetic order, or give one to a crystal that really has none."], "caution": "Some of these results are doubtful; see the notes after them.", "values": {"infrared_active_lines": 69, "strongest_line_cm-1": 1144, "its_intensity_km_per_mol": 1596, "total_intensity_km_per_mol": 16238, "highest_polar_longitudinal_frequency_cm-1": 1218, "lines": [{"frequency_cm-1": 42, "symmetry": "Bu (⊥ b)", "relative_intensity": 2, "raman_active": false, "kinetic_energy": "Pb 90%"}, {"frequency_cm-1": 42, "symmetry": "Au (∥ b)", "relative_intensity": 0, "raman_active": false, "kinetic_energy": "Pb 90%"}, {"frequency_cm-1": 56, "symmetry": "Bu (⊥ b)", "relative_intensity": 3, "raman_active": false, "kinetic_energy": "Pb 76%"}, {"frequency_cm-1": 58, "symmetry": "Au (∥ b)", "relative_intensity": 4, "raman_active": false, "kinetic_energy": "Pb 71%"}, {"frequency_cm-1": 73, "symmetry": "Au (∥ b)", "relative_intensity": 0, "raman_active": false, "kinetic_energy": "Pb 95%"}, {"frequency_cm-1": 85, "symmetry": "Bu (⊥ b)", "relative_intensity": 7, "raman_active": false, "kinetic_energy": "Pb 64%, O 17%"}, {"frequency_cm-1": 106, "symmetry": "Ag", "relative_intensity": null, "raman_active": true, "kinetic_energy": "O 76%, P 19%"}, {"frequency_cm-1": 108, "symmetry": "Au (∥ b)", "relative_intensity": 0, "raman_active": false, "kinetic_energy": "Fe 41%, O 41%, P 16%"}, {"frequency_cm-1": 119, "symmetry": "Au (∥ b)", "relative_intensity": 0, "raman_active": false, "kinetic_energy": "O 45%, Fe 32%, P 22%", "motion": "shifts P₂O₇ groups"}, {"frequency_cm-1": 120, "symmetry": "Bu (⊥ b)", "relative_intensity": 2, "raman_active": false, "kinetic_energy": "O 63%, Fe 21%"}, {"frequency_cm-1": 124, "symmetry": "Bu (⊥ b)", "relative_intensity": 2, "raman_active": false, "kinetic_energy": "Fe 55%, O 33%"}, {"frequency_cm-1": 129, "symmetry": "Ag", "relative_intensity": null, "raman_active": true, "kinetic_energy": "Fe 51%, O 37%"}, {"frequency_cm-1": 131, "symmetry": "Bg", "relative_intensity": null, "raman_active": true, "kinetic_energy": "Fe 51%, O 30%, P 18%"}, {"frequency_cm-1": 133, "symmetry": "Au (∥ b)", "relative_intensity": 0, "raman_active": false, "kinetic_energy": "O 54%, P 23%, Fe 18%", "motion": "turns P₂O₇ groups"}, {"frequency_cm-1": 136, "symmetry": "Bu (⊥ b)", "relative_intensity": 0, "raman_active": false, "kinetic_energy": "O 73%", "motion": "bends P₂O₇ groups"}, {"frequency_cm-1": 139, "symmetry": "Ag", "relative_intensity": null, "raman_active": true, "kinetic_energy": "O 67%, P 23%"}, {"frequency_cm-1": 141, "symmetry": "Bg", "relative_intensity": null, "raman_active": true, "kinetic_energy": "O 64%, P 27%", "motion": "shifts P₂O₇ groups"}, {"frequency_cm-1": 144, "symmetry": "Au (∥ b)", "relative_intensity": 0, "raman_active": false, "kinetic_energy": "O 46%, Fe 45%"}, {"frequency_cm-1": 152, "symmetry": "Bu (⊥ b)", "relative_intensity": 3, "raman_active": false, "kinetic_energy": "Fe 65%, O 28%"}, {"frequency_cm-1": 155, "symmetry": "Bg", "relative_intensity": null, "raman_active": true, "kinetic_energy": "O 55%, P 26%, Fe 18%", "motion": "shifts P₂O₇ groups"}, {"frequency_cm-1": 157, "symmetry": "Ag", "relative_intensity": null, "raman_active": true, "kinetic_energy": "Fe 66%, O 25%"}, {"frequency_cm-1": 169, "symmetry": "Bu (⊥ b)", "relative_intensity": 3, "raman_active": false, "kinetic_energy": "O 61%, Fe 25%"}, {"frequency_cm-1": 173, "symmetry": "Bg", "relative_intensity": null, "raman_active": true, "kinetic_energy": "O 64%, Fe 23%"}, {"frequency_cm-1": 174, "symmetry": "Au (∥ b)", "relative_intensity": 4, "raman_active": false, "kinetic_energy": "O 52%, Fe 42%"}, {"frequency_cm-1": 176, "symmetry": "Au (∥ b)", "relative_intensity": 0, "raman_active": false, "kinetic_energy": "O 65%, Fe 28%"}, {"frequency_cm-1": 177, "symmetry": "Ag", "relative_intensity": null, "raman_active": true, "kinetic_energy": "O 58%, P 29%", "motion": "shifts P₂O₇ groups"}, {"frequency_cm-1": 180, "symmetry": "Bg", "relative_intensity": null, "raman_active": true, "kinetic_energy": "O 60%, Fe 34%"}, {"frequency_cm-1": 184, "symmetry": "Bu (⊥ b)", "relative_intensity": 1, "raman_active": false, "kinetic_energy": "Fe 57%, O 36%"}, {"frequency_cm-1": 186, "symmetry": "Ag", "relative_intensity": null, "raman_active": true, "kinetic_energy": "O 69%, Fe 17%", "motion": "turns P₂O₇ groups"}, {"frequency_cm-1": 189, "symmetry": "Au (∥ b)", "relative_intensity": 10, "raman_active": false, "kinetic_energy": "Fe 54%, O 35%"}, {"frequency_cm-1": 189, "symmetry": "Bg", "relative_intensity": null, "raman_active": true, "kinetic_energy": "Fe 49%, O 46%"}, {"frequency_cm-1": 203, "symmetry": "Ag", "relative_intensity": null, "raman_active": true, "kinetic_energy": "O 68%, Fe 22%"}, {"frequency_cm-1": 204, "symmetry": "Bg", "relative_intensity": null, "raman_active": true, "kinetic_energy": "O 75%, Fe 15%"}, {"frequency_cm-1": 205, "symmetry": "Bu (⊥ b)", "relative_intensity": 7, "raman_active": false, "kinetic_energy": "O 49%, Fe 38%"}, {"frequency_cm-1": 205, "symmetry": "Au (∥ b)", "relative_intensity": 8, "raman_active": false, "kinetic_energy": "O 51%, Fe 38%"}, {"frequency_cm-1": 207, "symmetry": "Au (∥ b)", "relative_intensity": 1, "raman_active": false, "kinetic_energy": "Fe 54%, O 40%"}, {"frequency_cm-1": 217, "symmetry": "Bu (⊥ b)", "relative_intensity": 0, "raman_active": false, "kinetic_energy": "Fe 53%, O 44%"}, {"frequency_cm-1": 222, "symmetry": "Ag", "relative_intensity": null, "raman_active": true, "kinetic_energy": "O 71%, P 18%", "motion": "turns P₂O₇ groups"}, {"frequency_cm-1": 226, "symmetry": "Au (∥ b)", "relative_intensity": 1, "raman_active": false, "kinetic_energy": "O 60%, Fe 32%"}, {"frequency_cm-1": 226, "symmetry": "Bg", "relative_intensity": null, "raman_active": true, "kinetic_energy": "O 70%, P 17%"}, {"frequency_cm-1": 230, "symmetry": "Au (∥ b)", "relative_intensity": 1, "raman_active": false, "kinetic_energy": "O 73%, Fe 21%", "motion": "bends P₂O₇ groups"}, {"frequency_cm-1": 236, "symmetry": "Bu (⊥ b)", "relative_intensity": 12, "raman_active": false, "kinetic_energy": "O 59%, Fe 36%"}, {"frequency_cm-1": 240, "symmetry": "Bg", "relative_intensity": null, "raman_active": true, "kinetic_energy": "O 64%, Fe 33%"}, {"frequency_cm-1": 240, "symmetry": "Ag", "relative_intensity": null, "raman_active": true, "kinetic_energy": "O 70%, Fe 24%", "motion": "bends P₂O₇ groups"}, {"frequency_cm-1": 243, "symmetry": "Bu (⊥ b)", "relative_intensity": 31, "raman_active": false, "kinetic_energy": "O 59%, Fe 37%"}, {"frequency_cm-1": 247, "symmetry": "Bg", "relative_intensity": null, "raman_active": true, "kinetic_energy": "O 64%, Fe 21%, P 16%"}, {"frequency_cm-1": 247, "symmetry": "Au (∥ b)", "relative_intensity": 0, "raman_active": false, "kinetic_energy": "Fe 63%, O 32%"}, {"frequency_cm-1": 257, "symmetry": "Ag", "relative_intensity": null, "raman_active": true, "kinetic_energy": "O 49%, Fe 34%, P 16%"}, {"frequency_cm-1": 257, "symmetry": "Bu (⊥ b)", "relative_intensity": 31, "raman_active": false, "kinetic_energy": "Fe 60%, O 34%"}, {"frequency_cm-1": 260, "symmetry": "Bg", "relative_intensity": null, "raman_active": true, "kinetic_energy": "O 72%, P 21%"}, {"frequency_cm-1": 265, "symmetry": "Ag", "relative_intensity": null, "raman_active": true, "kinetic_energy": "O 57%, Fe 33%", "motion": "stretches Fe–O"}, {"frequency_cm-1": 270, "symmetry": "Au (∥ b)", "relative_intensity": 0, "raman_active": false, "kinetic_energy": "O 48%, Fe 43%", "motion": "stretches Fe–O"}, {"frequency_cm-1": 272, "symmetry": "Bu (⊥ b)", "relative_intensity": 9, "raman_active": false, "kinetic_energy": "O 55%, Fe 29%, P 16%", "motion": "stretches Fe–O"}, {"frequency_cm-1": 281, "symmetry": "Bu (⊥ b)", "relative_intensity": 7, "raman_active": false, "kinetic_energy": "O 77%", "motion": "bends P₂O₇ groups"}, {"frequency_cm-1": 283, "symmetry": "Ag", "relative_intensity": null, "raman_active": true, "kinetic_energy": "O 85%", "motion": "bends P₂O₇ groups"}, {"frequency_cm-1": 285, "symmetry": "Bg", "relative_intensity": null, "raman_active": true, "kinetic_energy": "O 72%, Fe 18%", "motion": "stretches Fe–O"}, {"frequency_cm-1": 295, "symmetry": "Au (∥ b)", "relative_intensity": 9, "raman_active": false, "kinetic_energy": "O 72%, Fe 20%", "motion": "bends P₂O₇ groups"}, {"frequency_cm-1": 352, "symmetry": "Au (∥ b)", "relative_intensity": 0, "raman_active": false, "kinetic_energy": "O 88%", "motion": "bends P₂O₇ groups"}, {"frequency_cm-1": 355, "symmetry": "Ag", "relative_intensity": null, "raman_active": true, "kinetic_energy": "O 95%", "motion": "bends P₂O₇ groups"}, {"frequency_cm-1": 361, "symmetry": "Bg", "relative_intensity": null, "raman_active": true, "kinetic_energy": "O 87%", "motion": "bends P₂O₇ groups"}, {"frequency_cm-1": 363, "symmetry": "Ag", "relative_intensity": null, "raman_active": true, "kinetic_energy": "O 89%", "motion": "bends P₂O₇ groups"}, {"frequency_cm-1": 370, "symmetry": "Bu (⊥ b)", "relative_intensity": 1, "raman_active": false, "kinetic_energy": "O 86%", "motion": "bends P₂O₇ groups"}, {"frequency_cm-1": 371, "symmetry": "Au (∥ b)", "relative_intensity": 0, "raman_active": false, "kinetic_energy": "O 85%", "motion": "bends P₂O₇ groups"}, {"frequency_cm-1": 373, "symmetry": "Ag", "relative_intensity": null, "raman_active": true, "kinetic_energy": "O 96%", "motion": "bends P₂O₇ groups"}, {"frequency_cm-1": 381, "symmetry": "Bg", "relative_intensity": null, "raman_active": true, "kinetic_energy": "O 89%", "motion": "bends P₂O₇ groups"}, {"frequency_cm-1": 386, "symmetry": "Bu (⊥ b)", "relative_intensity": 0, "raman_active": false, "kinetic_energy": "O 86%", "motion": "bends P₂O₇ groups"}, {"frequency_cm-1": 388, "symmetry": "Au (∥ b)", "relative_intensity": 0, "raman_active": false, "kinetic_energy": "O 90%", "motion": "bends P₂O₇ groups"}, {"frequency_cm-1": 393, "symmetry": "Bu (⊥ b)", "relative_intensity": 2, "raman_active": false, "kinetic_energy": "O 78%", "motion": "bends P₂O₇ groups"}, {"frequency_cm-1": 404, "symmetry": "Bg", "relative_intensity": null, "raman_active": true, "kinetic_energy": "O 91%", "motion": "bends P₂O₇ groups"}, {"frequency_cm-1": 441, "symmetry": "Bg", "relative_intensity": null, "raman_active": true, "kinetic_energy": "O 88%", "motion": "bends P₂O₇ groups"}, {"frequency_cm-1": 445, "symmetry": "Bu (⊥ b)", "relative_intensity": 6, "raman_active": false, "kinetic_energy": "O 93%", "motion": "bends P₂O₇ groups"}, {"frequency_cm-1": 455, "symmetry": "Ag", "relative_intensity": null, "raman_active": true, "kinetic_energy": "O 91%", "motion": "bends P₂O₇ groups"}, {"frequency_cm-1": 459, "symmetry": "Au (∥ b)", "relative_intensity": 2, "raman_active": false, "kinetic_energy": "O 91%", "motion": "bends P₂O₇ groups"}, {"frequency_cm-1": 467, "symmetry": "Bg", "relative_intensity": null, "raman_active": true, "kinetic_energy": "O 94%", "motion": "bends P₂O₇ groups"}, {"frequency_cm-1": 467, "symmetry": "Bu (⊥ b)", "relative_intensity": 3, "raman_active": false, "kinetic_energy": "O 91%", "motion": "bends P₂O₇ groups"}, {"frequency_cm-1": 479, "symmetry": "Ag", "relative_intensity": null, "raman_active": true, "kinetic_energy": "O 93%", "motion": "bends P₂O₇ groups"}, {"frequency_cm-1": 484, "symmetry": "Au (∥ b)", "relative_intensity": 3, "raman_active": false, "kinetic_energy": "O 82%, P 16%", "motion": "bends P₂O₇ groups"}, {"frequency_cm-1": 509, "symmetry": "Bg", "relative_intensity": null, "raman_active": true, "kinetic_energy": "O 74%, P 25%", "motion": "bends P₂O₇ groups"}, {"frequency_cm-1": 510, "symmetry": "Bu (⊥ b)", "relative_intensity": 6, "raman_active": false, "kinetic_energy": "O 77%, P 21%", "motion": "bends P₂O₇ groups"}, {"frequency_cm-1": 510, "symmetry": "Ag", "relative_intensity": null, "raman_active": true, "kinetic_energy": "O 74%, P 26%", "motion": "bends P₂O₇ groups"}, {"frequency_cm-1": 513, "symmetry": "Au (∥ b)", "relative_intensity": 2, "raman_active": false, "kinetic_energy": "O 79%, P 19%", "motion": "bends P₂O₇ groups"}, {"frequency_cm-1": 523, "symmetry": "Bu (⊥ b)", "relative_intensity": 3, "raman_active": false, "kinetic_energy": "O 73%, P 25%", "motion": "bends P₂O₇ groups"}, {"frequency_cm-1": 523, "symmetry": "Ag", "relative_intensity": null, "raman_active": true, "kinetic_energy": "O 70%, P 29%", "motion": "bends P₂O₇ groups"}, {"frequency_cm-1": 524, "symmetry": "Au (∥ b)", "relative_intensity": 2, "raman_active": false, "kinetic_energy": "O 73%, P 25%", "motion": "bends P₂O₇ groups"}, {"frequency_cm-1": 532, "symmetry": "Bg", "relative_intensity": null, "raman_active": true, "kinetic_energy": "O 78%, P 21%", "motion": "bends P₂O₇ groups"}, {"frequency_cm-1": 543, "symmetry": "Au (∥ b)", "relative_intensity": 40, "raman_active": false, "kinetic_energy": "O 65%, P 33%", "motion": "bends P₂O₇ groups"}, {"frequency_cm-1": 546, "symmetry": "Ag", "relative_intensity": null, "raman_active": true, "kinetic_energy": "O 70%, P 29%", "motion": "bends P₂O₇ groups"}, {"frequency_cm-1": 549, "symmetry": "Bu (⊥ b)", "relative_intensity": 25, "raman_active": false, "kinetic_energy": "O 74%, P 25%", "motion": "bends P₂O₇ groups"}, {"frequency_cm-1": 552, "symmetry": "Bg", "relative_intensity": null, "raman_active": true, "kinetic_energy": "O 63%, P 36%", "motion": "bends P₂O₇ groups"}, {"frequency_cm-1": 561, "symmetry": "Bu (⊥ b)", "relative_intensity": 56, "raman_active": false, "kinetic_energy": "O 65%, P 32%", "motion": "bends P₂O₇ groups"}, {"frequency_cm-1": 563, "symmetry": "Au (∥ b)", "relative_intensity": 7, "raman_active": false, "kinetic_energy": "O 74%, P 24%", "motion": "bends P₂O₇ groups"}, {"frequency_cm-1": 568, "symmetry": "Ag", "relative_intensity": null, "raman_active": true, "kinetic_energy": "O 77%, P 23%", "motion": "bends P₂O₇ groups"}, {"frequency_cm-1": 578, "symmetry": "Bg", "relative_intensity": null, "raman_active": true, "kinetic_energy": "O 80%, P 19%", "motion": "bends P₂O₇ groups"}, {"frequency_cm-1": 591, "symmetry": "Au (∥ b)", "relative_intensity": 5, "raman_active": false, "kinetic_energy": "O 79%, P 20%", "motion": "bends P₂O₇ groups"}, {"frequency_cm-1": 603, "symmetry": "Ag", "relative_intensity": null, "raman_active": true, "kinetic_energy": "O 77%, P 22%", "motion": "bends P₂O₇ groups"}, {"frequency_cm-1": 607, "symmetry": "Bg", "relative_intensity": null, "raman_active": true, "kinetic_energy": "O 86%", "motion": "bends P₂O₇ groups"}, {"frequency_cm-1": 609, "symmetry": "Bu (⊥ b)", "relative_intensity": 2, "raman_active": false, "kinetic_energy": "O 83%, P 16%", "motion": "bends P₂O₇ groups"}, {"frequency_cm-1": 719, "symmetry": "Ag", "relative_intensity": null, "raman_active": true, "kinetic_energy": "P 53%, O 47%", "motion": "stretches P–O symmetrically"}, {"frequency_cm-1": 723, "symmetry": "Au (∥ b)", "relative_intensity": 6, "raman_active": false, "kinetic_energy": "P 53%, O 47%", "motion": "stretches P–O symmetrically"}, {"frequency_cm-1": 731, "symmetry": "Bg", "relative_intensity": null, "raman_active": true, "kinetic_energy": "P 51%, O 49%", "motion": "stretches P–O symmetrically"}, {"frequency_cm-1": 731, "symmetry": "Bu (⊥ b)", "relative_intensity": 6, "raman_active": false, "kinetic_energy": "P 51%, O 49%", "motion": "stretches P–O symmetrically"}, {"frequency_cm-1": 919, "symmetry": "Ag", "relative_intensity": null, "raman_active": true, "kinetic_energy": "O 81%, P 19%", "motion": "stretches P–O"}, {"frequency_cm-1": 919, "symmetry": "Bg", "relative_intensity": null, "raman_active": true, "kinetic_energy": "O 81%, P 19%", "motion": "stretches P–O"}, {"frequency_cm-1": 923, "symmetry": "Bu (⊥ b)", "relative_intensity": 78, "raman_active": false, "kinetic_energy": "O 81%, P 19%", "motion": "stretches P–O"}, {"frequency_cm-1": 923, "symmetry": "Au (∥ b)", "relative_intensity": 70, "raman_active": false, "kinetic_energy": "O 81%, P 19%", "motion": "stretches P–O"}, {"frequency_cm-1": 991, "symmetry": "Bu (⊥ b)", "relative_intensity": 85, "raman_active": false, "kinetic_energy": "O 77%, P 23%", "motion": "stretches P–O"}, {"frequency_cm-1": 993, "symmetry": "Au (∥ b)", "relative_intensity": 5, "raman_active": false, "kinetic_energy": "O 76%, P 24%", "motion": "stretches P–O"}, {"frequency_cm-1": 1008, "symmetry": "Bg", "relative_intensity": null, "raman_active": true, "kinetic_energy": "O 89%", "motion": "stretches P–O"}, {"frequency_cm-1": 1013, "symmetry": "Ag", "relative_intensity": null, "raman_active": true, "kinetic_energy": "O 93%", "motion": "stretches P–O antisymmetrically"}, {"frequency_cm-1": 1022, "symmetry": "Au (∥ b)", "relative_intensity": 8, "raman_active": false, "kinetic_energy": "O 93%", "motion": "stretches P–O"}, {"frequency_cm-1": 1025, "symmetry": "Bu (⊥ b)", "relative_intensity": 23, "raman_active": false, "kinetic_energy": "O 91%", "motion": "stretches P–O"}, {"frequency_cm-1": 1030, "symmetry": "Bg", "relative_intensity": null, "raman_active": true, "kinetic_energy": "O 84%, P 16%", "motion": "stretches P–O"}, {"frequency_cm-1": 1038, "symmetry": "Ag", "relative_intensity": null, "raman_active": true, "kinetic_energy": "O 82%, P 18%", "motion": "stretches P–O symmetrically"}, {"frequency_cm-1": 1046, "symmetry": "Ag", "relative_intensity": null, "raman_active": true, "kinetic_energy": "O 60%, P 40%", "motion": "stretches P–O antisymmetrically"}, {"frequency_cm-1": 1049, "symmetry": "Au (∥ b)", "relative_intensity": 0, "raman_active": false, "kinetic_energy": "O 68%, P 32%", "motion": "stretches P–O"}, {"frequency_cm-1": 1057, "symmetry": "Bg", "relative_intensity": null, "raman_active": true, "kinetic_energy": "O 61%, P 39%", "motion": "stretches P–O antisymmetrically"}, {"frequency_cm-1": 1058, "symmetry": "Bu (⊥ b)", "relative_intensity": 62, "raman_active": false, "kinetic_energy": "O 66%, P 34%", "motion": "stretches P–O"}, {"frequency_cm-1": 1076, "symmetry": "Au (∥ b)", "relative_intensity": 98, "raman_active": false, "kinetic_energy": "O 58%, P 42%", "motion": "stretches P–O antisymmetrically"}, {"frequency_cm-1": 1083, "symmetry": "Ag", "relative_intensity": null, "raman_active": true, "kinetic_energy": "O 57%, P 43%", "motion": "stretches P–O antisymmetrically"}, {"frequency_cm-1": 1088, "symmetry": "Bu (⊥ b)", "relative_intensity": 31, "raman_active": false, "kinetic_energy": "O 56%, P 44%", "motion": "stretches P–O antisymmetrically"}, {"frequency_cm-1": 1098, "symmetry": "Au (∥ b)", "relative_intensity": 0, "raman_active": false, "kinetic_energy": "O 56%, P 44%", "motion": "stretches P–O antisymmetrically"}, {"frequency_cm-1": 1099, "symmetry": "Bu (⊥ b)", "relative_intensity": 73, "raman_active": false, "kinetic_energy": "O 57%, P 43%", "motion": "stretches P–O antisymmetrically"}, {"frequency_cm-1": 1113, "symmetry": "Ag", "relative_intensity": null, "raman_active": true, "kinetic_energy": "O 60%, P 40%", "motion": "stretches P–O antisymmetrically"}, {"frequency_cm-1": 1119, "symmetry": "Bg", "relative_intensity": null, "raman_active": true, "kinetic_energy": "O 56%, P 44%", "motion": "stretches P–O antisymmetrically"}, {"frequency_cm-1": 1123, "symmetry": "Ag", "relative_intensity": null, "raman_active": true, "kinetic_energy": "O 56%, P 44%", "motion": "stretches P–O antisymmetrically"}, {"frequency_cm-1": 1143, "symmetry": "Au (∥ b)", "relative_intensity": 43, "raman_active": false, "kinetic_energy": "O 56%, P 44%", "motion": "stretches P–O antisymmetrically"}, {"frequency_cm-1": 1144, "symmetry": "Bu (⊥ b)", "relative_intensity": 100, "raman_active": false, "kinetic_energy": "O 55%, P 45%", "motion": "stretches P–O antisymmetrically"}, {"frequency_cm-1": 1152, "symmetry": "Bg", "relative_intensity": null, "raman_active": true, "kinetic_energy": "O 57%, P 43%", "motion": "stretches P–O antisymmetrically"}, {"frequency_cm-1": 1205, "symmetry": "Bg", "relative_intensity": null, "raman_active": true, "kinetic_energy": "O 57%, P 43%", "motion": "stretches P–O antisymmetrically"}]}, "structure": {"cell": {"a": 7.586, "b": 7.781, "c": 9.628, "beta": 112.21}, "sites": [["Pb", "2a", 0, 0, 0], ["Fe", "2b", 0.5, 0, 0], ["Fe", "4e", 0.3113, 0.1232, 0.4714], ["P", "4e", 0.1037, 0.0535, 0.7024], ["P", "4e", 0.3885, 0.7043, 0.1939], ["O", "4e", 0.0966, 0.5119, 0.8071], ["O", "4e", 0.1193, 0.1756, 0.5858], ["O", "4e", 0.185, 0.631, 0.1802], ["O", "4e", 0.2261, 0.1126, 0.8632], ["O", "4e", 0.3448, 0.6251, 0.611], ["O", "4e", 0.4714, 0.5777, 0.1146], ["O", "4e", 0.5009, 0.7157, 0.3622]], "relaxed_in": "r²SCAN+U (U = 2.5 eV on Fe)", "starting_structure": "a calculated one from the Materials Project"}, "ground_state": {"method": "r²SCAN+U", "program": "dft", "energy_above_hull_meV_per_atom": 0, "magnetic_order": "antiferromagnetic"}, "notes_on_the_results": {"notes": ["The second strongest line, at 1076 cm⁻¹, is 98% as strong as the strongest, so a small error could make them change places.", "The Born charges, as means over directions and each element's atoms, are 3.36 for Pb, 2.44 for Fe, 3.71 for P and −1.82 for O. A line's dipole needn't follow from the mean Born charges, since their principal values run from −3.39 to −0.99 for O.", "The remaining notes are on the crystal's structure and ground state.", "The ground state's band edges weren't searched for again with spin–orbit coupling, so its gap with that may be too wide."]}, "run_times": {"this_property": ["r²SCAN+U finite-difference Γ-point phonons with their ground state (44 atoms, 3×3×3 k-mesh, spin-polarised): 2.0 h on 16 vCPUs (Intel Xeon).", "r²SCAN+U single point with Berry-phase polarisation, 67 runs (44 atoms, 3×3×3 k-mesh, spin-polarised): 37 s to 3.4 min each on 16 vCPUs, summing to 91 min.", "HSE06 single point (44 atoms, 6 k-points, spin-polarised): 13 min on 16 vCPUs (Intel Xeon).", "HSE06 DFPT permittivity and Born charges with their ground state (44 atoms, 6 k-points, further k-points of its own for the field's response, spin-polarised): 43 min on 32 vCPUs (Intel Xeon).", "Together these used 84 vCPU-hours."]}}